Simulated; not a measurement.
{"formula": "Ca2ScMgO", "space_group": "P4/mmm", "property": "orbital make-up of the electronic states", "method": {"name": "r²SCAN, with Löwdin's projections of the states", "program": "our DFT code", "known_error": "In our tests on 61 crystals, our DFT code and VASP agreed within 0.05 eV on a centre and 1 point on a share nine times in ten, but another choice of orbitals often changes a share by 10 to 60% of itself, and typically moves a centre by 0.1 eV, or by 0.3 for an early metal's d and 0.7 for a metal's p."}, "notes": ["Our DFT code projects the states on free atoms' orbitals, made orthogonal by Löwdin's method, and our own script averages over energy, so counts and shares are approximate.", "A shell's centre is the mean energy of the middle 80% of its filled states, over all its element's atoms, and its marks are the means around their 10% and 90% points. Its count includes its share of the bonds, so a formally empty shell has one too.", "What a shell has below the lowest energy that is counted, as in the 2s bands of N, O and F, is left out, so its count can be short.", "Energies are from the Fermi level, and states are counted down to −12 eV. A shell may have gaps between its marks, so its centre is a mean and needn't be a level. Weight in a distant band can pull a mark far out, and the centre too.", "Densities of states are of both spins, and are converged to about 5%, except beside narrow peaks and in dips. Those at the Fermi level are averaged over about 0.1 eV, so beside a steep edge they take in its tail.", "The rest of the states lies in shells that aren't named, such as most elements' outer s, or in no orbital, as between the atoms. Most metals' empty p shells aren't projected on, so their neighbours' counts and shares take in part of that weight.", "The empty d shell of Ca is projected on for the shares, and not for the counts.", "The d shells of Ca and Sc are wide enough to take in part of the neighbours' states, so their weight in the filled states and at the Fermi level can be too high."], "structure": {"cell": {"a": 5.18, "c": 4.225}, "sites": [["Ca", "2e", 0, 0.5, 0.5], ["Sc", "1a", 0, 0, 0], ["Mg", "1c", 0.5, 0.5, 0], ["O", "1b", 0, 0, 0.5]], "relaxed_in": "r²SCAN", "starting_structure": "a calculated one from the Alexandria database"}, "values": {"filled_shells": {"Sc 3d": {"electrons_per_atom": 1.8, "centre_eV": -1.86, "lower_mark_eV": -5.8, "upper_mark_eV": -0.2}, "O 2p": {"electrons_per_atom": 5.2, "centre_eV": -5.56, "lower_mark_eV": -6.2, "upper_mark_eV": -4.9}}, "states_at_the_fermi_level_per_eV_per_atom": 0.45, "mean_states_per_eV_per_atom_in_ranges_from_the_fermi_level": {"−1.5 to 0 eV": 0.55, "−0.3 to 0 eV": 0.67, "0 to 0.3 eV": 0.37, "0 to 1.5 eV": 0.76}, "shares_at_the_fermi_level_percent": {"Ca 3d": 48, "Sc 3d": 25, "the rest": 27}, "states_at_the_fermi_level_per_eV_per_atom_of_its_element": {"Ca 3d": 0.54, "Sc 3d": 0.55, "O 2p": 0.01}}, "ground_state": {"method": "r²SCAN", "program": "our DFT code", "energy_above_hull_meV_per_atom": 104, "magnetic_order": "none"}, "notes_on_the_results": {"notes": ["Within 1.5 eV of the Fermi level the density of states, per eV and atom and averaged over about 0.1 eV, is highest (1.44) at +0.75 eV. It stays above half of that from +0.53 to +1.18 eV. Within 1.5 eV of the Fermi level it is lowest (0.34) at +0.20 eV."]}, "run_times": {"this_property": ["Our DFT code, r²SCAN single point with density of states, 2 runs (5 atoms, 441 k-points, 2,704-point k-mesh for the density of states): 12 s each on 4 vCPUs (AMD EPYC).", "Of these, the runs added for the analysis of the shells (methods run: r²SCAN) used 48 vCPU-seconds.", "Of these, the runs added for the analysis of the Fermi level (methods run: r²SCAN) used 48 vCPU-seconds.", "A calculation may also rest on runs that weren't added for it."]}}